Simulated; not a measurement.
{"formula": "Cd3In", "space_group": "Pm-3m", "property": "optical response and colour of a metal", "method": {"name": "r²SCAN", "program": "dft", "known_error": "In our tests on 21 metals, its reflectance near 633 nm missed the measured one by 4 percentage points in the median, but by 19 to 28 in copper, TiN and AuAl₂, and in an earlier test by 38 in VN."}, "notes": ["The spectrum is that of independent particles, without local fields or spin–orbit coupling. The free electrons' damping isn't calculated, but taken as 0.1 eV. The transitions between bands are smeared by 0.1 eV, and their lifetimes, which would smooth peaks and dips, are left out.", "A reflectance is a flat surface's at normal incidence, and the colour is that of its mirror reflection in daylight. They and ε are means over polarisations. The film is free-standing and has that mean ε, and the sunlight is AM1.5G. The sphere is far smaller than the wavelength, and a value for a range is a mean over photon energy.", "The lowest plasmon is taken as the first energy at which ε₁ rises through zero with an ε₂ under 2, or under 5 if that zero is sharp. The strongest peak of energy loss can lie far higher. Over 8 eV ε₁ often grazes zero, so the plasmon can be many eV wide, and another zero could have counted. Its energy hasn't been tested against measurement."], "values": {"unscreened_plasma_energy_of_free_electrons_eV": 9.5, "lowest_plasmon_eV": 8.7, "interband_onset_eV": null, "reflectance_percent": {"450 nm": 89, "550 nm": 90, "633 nm": 91, "650 nm": 91}, "permittivity_at_633_nm": {"ε1": -36, "ε2": 12}, "interband_ε2": {"0.5 eV": 147, "0.75 eV": 66, "1 eV": 35, "1.25 eV": 26, "1.5 eV": 24, "2 eV": 10, "3 eV": 3.5, "5 eV": 0.7}, "plasmonic_quality_−ε1/ε2_at_633_nm": 3.1, "colour_CIELAB": {"L*": 96, "a*": 1, "b*": 0, "C*": 1}, "sunlight_absorbed_by_an_opaque_piece_percent": 9, "daylight_through_a_10_nm_film_percent": 19, "absorption_of_a_small_sphere_in_water_um2_per_um3": {"400 to 700 nm": 4.3, "700 to 1350 nm": 0.97}, "mean_interband_ε2_from_800_to_2500_nm": 49}, "structure": {"cell": {"a": 4.497}, "sites": [["Cd", "3c", 0, 0.5, 0.5], ["In", "1a", 0, 0, 0]], "relaxed_in": "r²SCAN", "starting_structure": "a calculated one from the Materials Project"}, "ground_state": {"method": "r²SCAN", "program": "dft", "energy_above_hull_meV_per_atom": 27, "magnetic_order": "none"}, "notes_on_the_results": {"notes": ["With the transitions between bands, the lowest plasmon lies at 8.70 eV, where the mean ε₁ rises through zero and ε₂, with the free electrons' part, is 0.17.", "The mean ε₂ of the transitions between bands is already over 1 at 0.3 eV, the lowest energy that is looked at, so no onset is given. But it falls under 1 higher up. Counting only energies below 5 eV, it stays there longest from 4.44 eV, and that stretch lasts up to 19 eV, as far as is looked. A clear window, in which it stays under 1 just above the plasmon, is looked for only where the plasmon lies under 5 eV.", "The absorption of a small sphere of it in water has no strong, clear peak between 0.5 and 5 eV, but rises to 194 μm² per μm³ by 5 eV. The sphere's plasmon needs ε₁ near −3.5 and a small ε₂."]}, "run_times": {"this_property": ["r²SCAN single point with independent-particle optics (4 atoms, 686 k-points, 27 empty bands): 1.9 min on 4 vCPUs (AMD EPYC)."]}}